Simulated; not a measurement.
{"guest": "Sn", "face": "C54-TiSi₂(111)", "about": "Sn in place of Si, from the face inwards. That bears on whether it gathers at the face of a growing film of TiSi2, or is buried in it. The face was cut from the crystal with a = 4.81, b = 8.27, c = 8.54 Å, with Si outermost.", "method": "Plane-wave PAW DFT in VASP 6.6.1, with its usual datasets at 450 eV. rev-vdW-DF2 made the structures, from the proposals of the learned potential PET-MAD. RPBE, BEEF-vdW and r²SCAN+rVV10 are single points on those, with all lengths scaled to each one's own lattice. The face is an ideal one, in a small cell with no other defect, and energies are electronic unless they say otherwise. The slab is Ti18Si36, 10.6 Å thick with its lowest 15 atoms held, in a cell of 0.68 nm² by 24.4 Å. Its k-mesh is 3×2 shifted for structures and 5×4 shifted for energies, which are extrapolated from a Gaussian smearing of 0.2 eV, and have a dipole correction. The slab's runs have no spin, and each state was tested for a magnet from one start in rev-vdW-DF2. As the clean slab relaxed, an atom moved by 1.07 Å from the ideal cut. Against rev-vdW-DF2's, lengths are +0.7% in RPBE, -0.1% in BEEF-vdW, -0.4% in r²SCAN+rVV10. The guest is counted from solid α-Sn, and the atom that it replaces from solid Si, which needn't be in equilibrium with this compound.", "search": "One Si atom was replaced in each of 4 of its planes. At each site, PET-MAD relaxed 32 starts up to 1.5 Å off the site, and DFT the lowest one or two that stayed within 2.4 Å of it and left the other atoms on theirs. Any structure in which whole planes of the film had slid was set aside, even if lower, since these values are for the unfaulted film. The guest may be lower between the atoms, on top of the face, or where a neighbour has filled the site, none of which is sought here, and nor is any barrier.", "known_errors": ["Our check against measurements, mostly quoted ones, had only lone atoms in pure metals, with no halogen and only two on a lattice site. It added the interstitials' zero-point energies. For the deepest H's energy against the enthalpy of solution in the bulk, in 14 cases (H), rev-vdW-DF2 was off by a mean 0.11 eV (24% of their mean size), and by 21% in the changes between them, which met our mark. The first figure is 42% in RPBE, 52% in BEEF-vdW and 23% in r²SCAN+rVV10. For the face's state against the deepest, beside the enthalpy of segregation, in 15 cases (C, S, Si and H), rev-vdW-DF2 was off by a mean 0.29 eV (23% of their mean size), and by 56% in the changes between them, which missed our mark. The first figure is 25% in RPBE, 25% in BEEF-vdW and 30% in r²SCAN+rVV10. Those on a lattice site were off by 0.70 eV (50%) and 0.75 eV (79%), against measurements that we had marked beforehand as weak.", "In random samples, the differences between a case's states and tops moved by a mean 0.01 eV (1% of their mean size) and at most 0.10 eV, in 174 cases, with two more k-points each way in rev-vdW-DF2. Lone atoms' formation energies then moved by a mean 0.01 eV (1% of their mean size) and at most 0.14 eV, in 171 cases. The Bader charges' grid wasn't tested.", "Our DFT code, a second code with its own datasets, differed on the energies between states and tops by a mean 0.02 eV (1% of their mean size) and at most 0.14 eV, in 122 cases, and in r²SCAN+rVV10 by a mean 0.02 eV (1% of their mean size) and at most 0.15 eV, in 122 cases. It didn't repeat the formation energies.", "On lattice sites, a larger slab moved those differences in rev-vdW-DF2 by a mean 0.11 eV (13% of their mean size) and at most 0.53 eV, in 18 cases, and the formation energies by a mean 0.09 eV (5% of their mean size) and at most 0.59 eV, in 20 cases.", "Between the atoms, a larger slab moved those differences in rev-vdW-DF2 by a mean 0.08 eV (4% of their mean size) and at most 0.37 eV, in 9 cases, and the formation energies by a mean 0.05 eV (4% of their mean size) and at most 0.20 eV, in 9 cases.", "With three times the starts, on the same potential, 1 of 119 states and 1 of 15 tops were new or over 0.05 eV lower."], "sites": [{"site_under_the_outermost_atoms_Å": 0.0, "the_guest_lies": "in the site", "formation_energy_eV": {"rev-vdW-DF2": -0.28, "RPBE": -0.18, "BEEF-vdW": -0.25, "r²SCAN+rVV10": -0.21, "range": "0.10 eV, 43% of their mean size", "signs": "agree"}, "energy_over_that_at_4.4_Å_eV": {"rev-vdW-DF2": -1.58, "RPBE": -1.62, "BEEF-vdW": -1.77, "r²SCAN+rVV10": -1.56, "range": "0.21 eV, 13% of their mean size", "signs": "agree"}, "in_rev-vdW-DF2": {"move_off_the_site_Å": 0.57, "height_over_the_clean_face's_outermost_atoms_Å": 0.54, "nearest_neighbours_Å": {"Si": [2.77, 2.77], "Ti": [2.79, 2.92, 3.19]}, "bader_charge_e": -0.11, "largest_move_of_a_film_atom_Å": 0.16, "it_and_its_neighbours_Å": "Sn 0.00 0.00 0.54; Si 0.20 0.37 -2.20; Si 0.28 2.46 -0.71; Ti 1.74 -1.58 -0.97; Ti -2.05 1.44 -0.97; Ti -1.41 -1.63 -1.81"}}, {"site_under_the_outermost_atoms_Å": 0.6, "the_guest_lies": "in the site", "formation_energy_eV": {"rev-vdW-DF2": 0.08, "RPBE": 0.22, "BEEF-vdW": 0.2, "r²SCAN+rVV10": 0.16, "range": "0.14 eV, 85% of their mean size", "signs": "agree"}, "energy_over_that_at_4.4_Å_eV": {"rev-vdW-DF2": -1.22, "RPBE": -1.22, "BEEF-vdW": -1.31, "r²SCAN+rVV10": -1.19, "range": "0.12 eV, 10% of their mean size", "signs": "agree"}, "in_rev-vdW-DF2": {"move_off_the_site_Å": 0.66, "height_over_the_clean_face's_outermost_atoms_Å": 0.03, "nearest_neighbours_Å": {"Si": [2.65], "Ti": [2.66, 2.81, 2.95, 3.17]}, "bader_charge_e": -0.33, "largest_move_of_a_film_atom_Å": 0.19, "it_and_its_neighbours_Å": "Sn 0.00 0.00 0.03; Si -0.24 -2.64 -0.03; Ti 1.65 1.83 -0.97; Ti -2.32 -1.24 -0.96; Ti -1.51 1.73 -1.82; Ti 2.27 -1.27 -1.78"}}, {"site_under_the_outermost_atoms_Å": 3.1, "the_guest_lies": "in the site", "formation_energy_eV": {"rev-vdW-DF2": 1.21, "RPBE": 1.35, "BEEF-vdW": 1.43, "r²SCAN+rVV10": 1.27, "range": "0.22 eV, 17% of their mean size", "signs": "agree"}, "energy_over_that_at_4.4_Å_eV": {"rev-vdW-DF2": -0.09, "RPBE": -0.08, "BEEF-vdW": -0.09, "r²SCAN+rVV10": -0.08, "range": "0.01 eV, of values near zero", "signs": "agree"}, "in_rev-vdW-DF2": {"move_off_the_site_Å": 0.09, "height_over_the_clean_face's_outermost_atoms_Å": -3.03, "nearest_neighbours_Å": {"Si": [2.66, 2.71, 2.84, 2.85, 2.9, 3.11, 3.13, 3.14], "Ti": [2.68, 2.68, 2.85, 2.86, 2.88]}, "bader_charge_e": -0.26, "largest_move_of_a_film_atom_Å": 0.26, "it_and_its_neighbours_Å": "Sn 0.00 0.00 -3.03; Si -2.42 -1.04 -3.38; Ti 0.91 1.16 -0.80; Ti -0.08 -2.08 -4.72; Si 1.70 2.08 -3.41; Si -1.52 1.96 -4.42; Si -0.72 -0.72 -0.37; Ti -2.29 1.02 -1.68; Ti 0.80 0.94 -5.61; Ti 1.54 -2.00 -1.65; Si 2.30 -1.11 -4.41; Si 3.03 0.03 -2.33; Si -0.81 -2.95 -2.36; Si -0.65 2.99 -2.31"}}, {"site_under_the_outermost_atoms_Å": 4.4, "the_guest_lies": "in the site", "formation_energy_eV": {"rev-vdW-DF2": 1.3, "RPBE": 1.44, "BEEF-vdW": 1.52, "r²SCAN+rVV10": 1.35, "range": "0.22 eV, 16% of their mean size", "signs": "agree"}, "in_rev-vdW-DF2": {"move_off_the_site_Å": 0.07, "height_over_the_clean_face's_outermost_atoms_Å": -4.32, "nearest_neighbours_Å": {"Si": [2.61, 2.66, 2.82, 2.87, 2.91, 3.14], "Ti": [2.65, 2.68, 2.82, 2.85, 2.94]}, "bader_charge_e": -0.28, "largest_move_of_a_film_atom_Å": 0.22, "it_and_its_neighbours_Å": "Sn 0.00 0.00 -4.32; Si 0.86 1.22 -2.17; Ti -2.44 -0.95 -4.67; Si -0.04 -2.04 -6.03; Ti 1.60 2.12 -4.67; Ti 2.31 -1.01 -5.59; Si 1.54 -1.96 -3.00; Ti -1.52 2.04 -5.61; Si -2.33 1.12 -3.07; Si 0.78 1.06 -6.91; Ti -0.75 -0.87 -1.62; Si -0.79 -2.88 -3.36"}}], "run_times": ["rev-vdW-DF2 single points on a crystal at several volumes in VASP, 3 runs (2 to 6 atoms): 395 to 784 s each on 16 vCPUs (AMD EPYC).", "RPBE single points on a crystal at several volumes in VASP, 3 runs (2 to 6 atoms): 23 to 281 s each on 16 vCPUs (AMD EPYC, Intel Xeon).", "BEEF-vdW single points on a crystal at several volumes in VASP, 3 runs (2 to 6 atoms): 395 to 917 s each on 16 vCPUs (AMD EPYC, Intel Xeon).", "r²SCAN+rVV10 single points on a crystal at several volumes in VASP, 3 runs (2 to 6 atoms): 303 to 1,004 s each on 16 vCPUs (AMD EPYC).", "a search with the learned potential PET-MAD, 5 runs (54 atoms): 37 to 59 s each on 16 vCPUs (AMD EPYC, Intel Xeon).", "rev-vdW-DF2 relaxation of a slab in VASP, with the learned potential PET-MAD choosing the steps, 6 runs (54 atoms): 363 to 732 s each on 16 vCPUs (AMD EPYC, Intel Xeon).", "rev-vdW-DF2 single point on a slab in VASP, with Bader's charges by critic2, 5 runs (54 atoms): 405 to 1,809 s each on 16 vCPUs (AMD EPYC, Intel Xeon).", "RPBE, BEEF-vdW and r²SCAN+rVV10 single points on a slab in VASP, 5 runs (54 atoms): 1,650 to 5,262 s each on 16 vCPUs (AMD EPYC).", "rev-vdW-DF2 test for spin in VASP, 5 runs (54 atoms): 790 to 1,102 s each on 16 vCPUs (AMD EPYC, Intel Xeon)."]}